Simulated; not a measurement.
{"formula": "Pr2Zn3Ge6", "space_group": "Cmcm", "property": "relaxed structure and formation energy", "method": {"name": "r²SCAN", "program": "our DFT code", "known_error": "On compounds of trivalent lanthanides with 4f in the core in our tests, it missed measured volumes by 1.5% and five formation enthalpies by 0.1 eV per atom on average. Its competing phases and elements may have used any of our builds. Put on one zero, their energies agreed within 0.13 meV per atom in nine of ten, but about one magnetic run in fifty ended in another state."}, "notes": ["A learned potential took the relaxation's first steps, and DFT finished it. No distortion of lower symmetry was looked for, except any that an order of spins or orbitals brings, so the crystal may be unstable against one.", "The hull is built from a list of measured and predicted phases of these elements, in the same method. Most of those were relaxed by a learned potential and then loosely by DFT, which in a few left the potential's cell as it was.", "The states at the Fermi level are averaged over about 0.1 eV.", "A label such as Pr1 counts that element's sites, in the structure's order.", "The formation energy is relative to double hcp Pr, hcp Zn and diamond Ge.", "Our list of phases has no other structure of this formula, so none was compared.", "Pr is calculated as trivalent, with its 4f electrons held in the core, so their moment and levels are left out. Its PAW file is pslibrary's, regenerated with an added f projector that was set by agreement with VASP.", "Holding 4f in the core leaves false steps in formation energy from one lanthanide to the next. The energy above the hull mostly cancels these steps. A frozen 4f shell overstates the lanthanides' contraction."], "structure": {"cell": {"a": 5.947, "b": 24.831, "c": 5.941}, "sites": [["Pr", "4c", 0, 0.1065, 0.25], ["Pr", "4c", 0, 0.3937, 0.25], ["Zn", "4c", 0, 0.6605, 0.25], ["Zn", "8e", 0.2383, 0, 0], ["Ge", "4c", 0, 0.5584, 0.25], ["Ge", "4c", 0, 0.9339, 0.25], ["Ge", "16h", 0.2143, 0.2017, 0.5355]], "relaxed_in": "r²SCAN", "before_relaxation": {"source": "a measured one from the Crystallography Open Database", "space_group": "Cmcm", "cell": {"a": 5.938, "b": 24.708, "c": 5.936}, "sites": [["Pr", "4c", 0, 0.1067, 0.25], ["Pr", "4c", 0, 0.3935, 0.25], ["Zn", "4c", 0, 0.6606, 0.25], ["Zn", "8e", 0.2371, 0, 0], ["Ge", "4c", 0, 0.559, 0.25], ["Ge", "4c", 0, 0.9308, 0.25], ["Ge", "16h", 0.2142, 0.2014, 0.5357]]}}, "values": {"formation_energy_eV_per_atom": -0.444, "energy_above_hull_meV_per_atom": 4, "band_gap_eV": 0.0, "states_at_fermi_level_per_eV_per_atom": 0.2, "unenhanced_sommerfeld_coefficient_mJ_per_K2_per_mol_of_atoms": 0.48, "density_g_per_cm3": 6.92, "volume_Å3_per_atom": 19.94, "magnetic_order_without_4f_moments": "none", "dimensions_of_bonding": 3, "is_polar": false, "nearest_neighbours_Å": {"Ge–Ge": 2.47, "Zn–Ge": 2.53, "Pr–Ge": 3.13}, "neighbours": {"Pr1 and Pr2": "8 Ge at 3.13 to 3.20 Å and 6 Zn at 3.26 to 3.41 Å", "Zn1": "5 Ge (1 at 2.53 and 4 at 2.61 Å) and 4 Pr at 3.26 Å", "Zn2": "4 Ge (2 at 2.60 and 2 at 2.63 Å), 4 Zn (1 at 2.83, 2 at 2.97 and 1 at 3.11 Å) and 4 Pr (2 at 3.35 and 2 at 3.41 Å)", "Ge1": "5 Zn (1 at 2.53 and 4 at 2.60 Å) and 4 Pr at 3.20 Å", "Ge2": "4 Zn at 2.63 Å and 4 Pr (2 at 3.13 and 2 at 3.14 Å)", "Ge3": "3 Ge (1 at 2.47 and 2 at 2.55 Å), 1 Zn at 2.61 Å and 2 Pr at 3.18 Å"}, "lowest_mixture_of_other_formulas": [{"formula": "Pr3Zn4Ge4", "space_group": "Immm", "share_of_atoms": 0.6, "formation_energy_eV_per_atom": -0.667, "structure_is_from": "OQMD"}, {"formula": "Ge", "share_of_atoms": 0.3}, {"formula": "Pr2Zn6Ge3", "space_group": "P-62m", "share_of_atoms": 0.1, "formation_energy_eV_per_atom": -0.484, "structure_is_from": "the Materials Project"}], "energy_above_that_mixture_meV_per_atom": 4}, "measured": ["Measured at an unlisted temperature: a = 5.938 Å, b = 24.708 Å and c = 5.936 Å (Salvador et al., Inorganic Chemistry, 2005; COD 4310073). The relaxed volume is 0.7% larger. In the measured cell, the relaxed fractional coordinates put every atom within 0.08 Å of its measured place.", "Measured: volume 19.79 Å³/atom (293 K, diffraction)."], "notes_on_the_results": {"notes": ["The relaxed crystal is itself among the listed phases, one from the Materials Project, and the Materials Project or the COD lists a sample in its space group.", "No lower state came from starting with parallel spins."]}, "run_times": {"relaxation_and_ground_state": ["The learned potential PET-OMat, first guess at the structure, which DFT may not use (22 atoms): 9 s on 4 vCPUs (AMD EPYC).", "Our DFT code, r²SCAN single point, 2 runs (22 atoms): 20 s (80 k-points, light settings) and 24 s (20 k-points, spin-polarised) on 4 vCPUs (AMD EPYC).", "Our DFT code, r²SCAN single point, 3 runs (22 atoms): from 14 s (80 k-points, spin-polarised, light settings) to 21 s (196 k-points) on 16 vCPUs (AMD EPYC), summing to 51 s.", "Our DFT code, r²SCAN relaxation (22 atoms, 100 k-points, 5 steps): 20 s on 16 vCPUs (AMD EPYC).", "Our DFT code, r²SCAN single point with band energies (22 atoms, 100 k-points, bands at 102 k-points): 30 s on 16 vCPUs (AMD EPYC).", "Together these used 30 vCPU-minutes."]}}